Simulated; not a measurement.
{"title": "Zn(C₂H₅)₂(g) → ZnC₂H₅* + C₂H₅*, at two bonded surface atoms (bare In and bare P) on InP(110)", "sort": "dissociative adsorption", "process": "epitaxy on InP from the vapour, or its doping, pretreatment or contamination", "equation": "Zn(C₂H₅)₂(g) → ZnC₂H₅* + C₂H₅*", "surface": "InP(110): unreconstructed, and the face of cleavage rather than the usual one of growth. It is clean. The site is two bonded surface atoms (In and P), which are bare. In the equation, * marks a group on the surface.", "molecules": ["diethylzinc"], "series": [{"series": "dissociative adsorption, as the reaction changes (crystal: InP; face: (110); cover of the other sites: none; at two bonded surface atoms (bare In and bare P))", "what_changes": "the reaction", "here": "Zn(C₂H₅)₂(g) → ZnC₂H₅* + C₂H₅*"}, {"series": "dissociative adsorption, as the face changes (reaction: Zn(C₂H₅)₂(g) → ZnC₂H₅* + C₂H₅*; crystal: InP; cover of the other sites: none)", "what_changes": "the face", "here": "(110), at two bonded surface atoms (bare In and bare P)"}, {"series": "dissociative adsorption, as the crystal changes (reaction: Zn(C₂H₅)₂(g) → ZnC₂H₅* + C₂H₅*; face: (110); cover of the other sites: none; site: two bonded surface atoms)", "what_changes": "the crystal", "here": "InP, at two bonded surface atoms (bare In and bare P)"}, {"series": "dissociative adsorption, as the site changes (reaction: Zn(C₂H₅)₂(g) → ZnC₂H₅* + C₂H₅*; crystal: InP; face: (110); cover of the other sites: none)", "what_changes": "the site", "here": "at two bonded surface atoms (bare In and bare P)"}], "method": {"slab": "The slab has 5 atomic layers, and was built at the bulk's r²SCAN+rVV10 lattice constants. Its lowest layer is held, as is the underside's ending of H. The top's reconstruction and cover were chosen, and weren't tested against others. For this record DFT relaxed all but the 24 held atoms of the slab's 72 (In₃₀P₃₀H₁₂), in a periodic cell of 12.49 by 11.77 Å at 90° (1.47 nm²) that is 27.5 Å high. Any DFT that went into making the slab beforehand, as for its lattice constants, was done in our DFT code, another plane-wave PAW code.", "dft": "Plane-wave PAW DFT in VASP 6.6.1, with a cutoff of 500 eV, a 2×2 mesh of k-points shifted from Γ by 0.5 and 0.5 of a step, Gaussian smearing of 0.02 eV and a dipole correction. Each gas is one molecule in a box, at the same cutoff. The PAW datasets are VASP's C_GW_new, H_GW, In_d, P_h and Zn_GW, whose projectors are applied in real space on slabs. Structures were converged on r²SCAN+rVV10's own forces, to 0.03 eV/Å unless a doubt says otherwise, by our optimiser, in which a learned potential only chooses the next point. Each energy is then a single point from a fresh start, with its total moment held at a whole number. Where a closed shell on a slab had orbitals that polarise easily, or a narrow gap, a start with opposed moments was tried too, and a triplet if that won, if the gap was narrow or, in r²SCAN+rVV10, if one atom had filled and empty levels close together. A molecule with a small gap was tried at other total moments. Other methods began from r²SCAN+rVV10's moments, and on a slab kept an open shell's total. The lowest state is given, and that search can miss a lower one. The values in HSE06-D3(BJ), rev-vdW-DF2 and RPBE are such single points on r²SCAN+rVV10's structures, and not those methods' own minima or saddles. RPBE has no dispersion term, so can put a state that dispersion binds, as it does a large adsorbed molecule, far too high. Short launches in RPBE start each run, seed its spins, and print the charges of r²SCAN+rVV10's orbitals, which they then hold still. Their energies and forces, of which VASP can warn, aren't used.", "search": "Paths were searched with the potential PET-MAD (PET-MAD-S 1.6, learned from r²SCAN without spin), with D3(BJ) added. From 2 choices of reacting atoms it relaxed 112 poses with the bonds half made, tried to climb from 16 of them to saddles, and drove the bonds from 10 other starts, and found 17 paths, repeats included. The choices were of these sorts: ZnC₂H₅ goes to the In atom and C₂H₅ to the P atom; ZnC₂H₅ goes to the P atom and C₂H₅ to the In atom. 3 of the lowest paths were then tried in DFT. The record gives one that runs downhill from the gas if there is one, and otherwise the lowest, preferring those without side reactions. Each saddle has a negative curvature in DFT, and was followed down on both sides. A lower path, or another reaction altogether, may exist. Any barrier between the gas and the path's start wasn't searched for in DFT."}, "known_errors": ["This sort of step missed our check against measurements. Against 3 measured activation energies of hydrides' and HCl's sticking on Si(001) and Ge(001), with zero-point terms added and the lowest of our mechanisms for each, r²SCAN+rVV10 was off by 0.33 eV on average (98% of their mean size), and too low in each. On the same structures the error was 0.26 eV (77%) in HSE06-D3(BJ), 0.21 eV (62%) in rev-vdW-DF2, 0.19 eV (57%) in RPBE. An apparent activation energy of sticking is only a rough measure of the saddle's energy from the gas. These checks, and any counts of repeated searches, are from calculations in our DFT code, another code. On our DFT code's structures for 81 cases, VASP's barriers and energies differed from that code's by a mean 0.016 eV in r²SCAN+rVV10 (1.4% of their mean size), by 0.009 eV or less in HSE06-D3(BJ) and RPBE (under 1%), and by 0.031 eV in rev-vdW-DF2 (3%). In the 38 quickest of 64 cases that were repeated whole, r²SCAN+rVV10's values differed by a median 0.013 eV (1%). But three of those searches ended with another path or site, and had values up to fourfold, or 1.5 eV, apart.", "In 94 random steps of this kind, a second search with two to four times the tries found a path more than 0.1 eV lower, or one with no barrier, in 6, where barriers averaged 1.0 eV. Six slower ones hadn't ended, and neither search can find a mechanism that wasn't among its routes.", "In our DFT code, a finer k-mesh moved barriers and reaction energies by under 0.01 eV on average (under 1%), and by 0.17 eV at most.", "Energies are electronic ones, extrapolated to no smearing, with no zero-point, thermal or entropy terms and no spin–orbit coupling. They hold for this slab and coverage, and the slab's size wasn't varied for this case."], "doubts": ["Some of these results are doubtful; see the notes after them."], "reacting_bonds": {"site_and_mechanism": "ZnC₂H₅ goes to the P atom and C₂H₅ to the In atom", "bonds_to_form": ["Zn73–P4", "C74–In8"], "bonds_to_break": ["Zn73–C74"]}, "outcome": "One saddle was found on the path.", "values": [{"quantity": "barrier", "definition": "The energy of the saddle less that of the adsorbed complex. The path itself starts 0.24 eV above the latter, and no barrier between those two was calculated.", "eV": null}, {"quantity": "saddle's energy from the gas", "definition": "The energy of the saddle less that of the reactants apart. It's negative where the saddle lies below the gas's level.", "eV": null}, {"quantity": "reverse barrier", "definition": "The energy of the saddle less that of the path's end.", "eV": null}, {"quantity": "largest rise", "definition": "Each method's own largest rise from one state to a later one, between the reactants and the products, among the states that it calculated. In r²SCAN+rVV10 it's from the adsorbed complex to the saddle.", "eV": null}, {"quantity": "adsorption energy", "definition": "The energy of the adsorbed complex less that of the reactants apart. It's negative where the gas binds, before it reacts. Only places near the reacting sites were searched.", "eV": {"r²SCAN+rVV10": -1.05, "HSE06-D3(BJ)": -1.16, "rev-vdW-DF2": -0.8, "RPBE": 0.32}, "agreement": "The slab's 3 methods with dispersion agree on the sign, and span 0.36 eV, or 34% of r²SCAN+rVV10's value. RPBE, without dispersion, has the opposite sign to r²SCAN+rVV10."}, {"quantity": "reaction energy", "definition": "The energy of the path's end less that of the reactants apart. It's negative where the step releases energy. The product is the minimum in which this path ends, and may not be the lowest.", "eV": {"r²SCAN+rVV10": -1.48, "HSE06-D3(BJ)": -1.67, "rev-vdW-DF2": -1.3, "RPBE": -0.39}, "agreement": "The slab's 3 methods with dispersion agree on the sign, and span 0.37 eV, or 25% of r²SCAN+rVV10's value. RPBE, without dispersion, has the same sign as r²SCAN+rVV10."}, {"quantity": "reaction energy to the lowest product found", "definition": "The same equation's energy, to the lowest product of a separate search over sites and conformers, which a learned potential proposed and DFT relaxed. No path to that product was calculated. This case's series take this value. Its route or site, before it relaxed: ZnC₂H₅ goes to the P atom and C₂H₅ to the In atom. In it P4 is bonded to Zn73, In7, In16 and In8; In8 is bonded to C74, P5, P20 and P4; Zn73 is bonded to C81 and P4; C74 is bonded to H80, H79, C75 and In8.", "eV": {"r²SCAN+rVV10": -1.56, "HSE06-D3(BJ)": -1.72, "rev-vdW-DF2": -1.33, "RPBE": -0.36}, "agreement": "The slab's 3 methods with dispersion agree on the sign, and span 0.39 eV, or 25% of r²SCAN+rVV10's value. RPBE, without dispersion, has the same sign as r²SCAN+rVV10."}], "notes": ["No rate is given, since the barrier or the vibrations that were calculated don't support one.", "HSE06-D3(BJ)'s exact exchange is on VASP's coarser grid (PRECFOCK = Fast). "], "states": {"about": "All of these are r²SCAN+rVV10's, unless a key names another method. An atom's number is its place in the cell, and a bonded neighbour is any atom within about 1.3 times the sum of the covalent radii, which at a saddle can be a mere contact. Energies count from the surface before the step, with any arriving gas far away. An imaginary wavenumber is from DFT's curvature along a direction that the optimiser's model gave, so its size is roughly a lower limit. A slab's gap and edges are those of the whole thin slab at its k-points, surface states and underside included, so they aren't the material's own. Those points omit Γ, so they can overstate even the slab's gap, and serve only to compare states. Where a molecule has no bound empty level, its LUMO is a state of its box. The dipole is the whole cell's, and is positive where its positive end is on top. Bader's charges are from VASP's smooth valence density, in basins that critic2 found, and in tests lay up to 0.23 e from those of our DFT code (about 6% of Si's, and 10% of H's). ", "in_order": [{"state": "the surface before the step", "is": "a minimum", "bonded_neighbours_Å": {"P4": "In7 2.51, In8 2.51, In16 2.56", "In8": "P5 2.51, P4 2.51, P20 2.52"}, "bader_charges_e": {"P4": -0.79, "In8": 0.84}, "gap_eV": {"r²SCAN+rVV10": 1.96, "HSE06-D3(BJ)": 2.37}, "band_edges_from_the_vacuum_eV": {"r²SCAN+rVV10": {"highest_filled": -5.61, "lowest_empty": -3.66}, "HSE06-D3(BJ)": {"highest_filled": -5.83, "lowest_empty": -3.46}}, "dipole_e_Å": -0.01}, {"state": "the arriving gas", "is": "a molecule of ZnC₄H₁₀", "lengths_Å": {"Zn73–C74": 1.93}, "bonded_neighbours_Å": {"Zn73": "C74 1.93, C81 1.93", "C74": "H79 1.10, H80 1.10, C75 1.53, Zn73 1.93"}, "bader_charges_e": {"C74": -0.28}, "homo_lumo_gap_eV": {"r²SCAN+rVV10": 5.1, "HSE06-D3(BJ)": 5.47}}, {"state": "the adsorbed complex", "is": "a minimum off the path, the lowest that was found with the gas whole, which may lie at another site", "energy_eV": -1.05, "lengths_Å": {"Zn73–C74": 2.0, "Zn73–P5": 2.53, "H79–In3": 2.34}, "bonded_neighbours_Å": {"In3": "P12 2.52, P11 2.53, P15 2.54", "P5": "In9 2.52, In8 2.52, In17 2.59, Zn73 2.53", "Zn73": "C81 1.97, C74 2.00, P5 2.53", "C74": "H80 1.10, H79 1.11, C75 1.53, Zn73 2.00", "H79": "C74 1.11"}, "bader_charges_e": {"In3": 0.92, "P5": -0.88, "Zn73": 0.76, "C74": -0.32, "H79": -0.07, "sum over the atoms from the gas": -0.08}, "gap_eV": {"r²SCAN+rVV10": 1.98, "HSE06-D3(BJ)": 2.42}, "dipole_e_Å": 0.09, "other_bonds_since_the_reactants": "P5–Zn73 formed"}, {"state": "the path's start", "is": "a minimum", "energy_eV": -0.81, "lengths_Å": {"Zn73–P4": 3.03, "C74–In8": 2.69, "Zn73–C74": 2.02}, "other_bonds_since_the_reactants": "In8–Zn73 formed"}, {"state": "the saddle", "is": "a saddle", "lengths_Å": {"Zn73–P4": 2.49, "C74–In8": 2.41, "Zn73–C74": 2.19}, "angles_deg": {"C74–Zn73–P4": 101, "Zn73–C74–In8": 72}, "bonded_neighbours_Å": {"P4": "Zn73 2.49, In7 2.50, In16 2.54, In8 2.59", "In8": "C74 2.41, P20 2.51, P5 2.55, P4 2.59, Zn73 2.72", "Zn73": "C81 1.95, C74 2.19, P4 2.49, In8 2.72", "C74": "H79 1.10, H80 1.11, C75 1.53, Zn73 2.19, In8 2.41"}, "bader_charges_e": {"P4": -0.96, "In8": 0.93, "Zn73": 0.78, "C74": -0.35, "sum over the atoms from the gas": 0.05}, "gap_eV": {"r²SCAN+rVV10": 1.93, "HSE06-D3(BJ)": 2.37}, "dipole_e_Å": 0.13}, {"state": "the path's end", "is": "a minimum", "energy_eV": -1.48, "lengths_Å": {"Zn73–P4": 2.23, "C74–In8": 2.19, "Zn73–C74": 4.81}, "bonded_neighbours_Å": {"P4": "Zn73 2.23, In7 2.52, In16 2.57, In8 2.67", "In8": "C74 2.19, P5 2.56, P20 2.57, P4 2.67", "Zn73": "C81 1.93, P4 2.23", "C74": "H79 1.09, H80 1.10, C75 1.52, In8 2.19"}, "bader_charges_e": {"P4": -0.92, "In8": 0.99, "Zn73": 0.64, "C74": -0.32, "sum over the atoms from the gas": -0.01}, "gap_eV": {"r²SCAN+rVV10": 1.98, "HSE06-D3(BJ)": 2.41}, "dipole_e_Å": 0.25}]}, "structures": {"about": "Positions in Å of the reacting groups and the atoms that hold them, with the vacuum along +z. The slab is periodic in its plane, so two bonded atoms may be printed a cell apart. The minima and saddles are r²SCAN+rVV10's.", "the path's start": "P4 2.09 4.16 15.94; P5 6.23 4.16 15.92; In7 0.00 5.39 15.34; In8 4.16 5.54 15.41; In16 2.08 2.86 13.75; P20 4.16 7.31 13.64; Zn73 4.24 4.60 18.03; C74 4.25 6.61 17.87; C75 5.59 7.08 18.45; H76 5.57 8.15 18.70; H77 5.86 6.53 19.35; H78 6.40 6.94 17.73; H79 3.97 7.28 17.04; H80 3.42 6.79 18.57; C81 4.26 2.86 18.90; C82 5.63 2.36 19.34; H83 5.58 1.37 19.79; H84 6.32 2.31 18.49; H85 6.09 3.03 20.07; H86 3.57 2.90 19.75; H87 3.80 2.16 18.18", "the saddle": "P4 2.08 4.21 15.83; P5 6.21 4.15 15.96; In7 -0.05 5.42 15.33; In8 4.21 5.66 15.52; In16 2.10 2.81 13.71; P20 4.17 7.31 13.64; Zn73 3.42 4.59 17.89; C74 3.94 6.71 17.68; C75 5.24 6.98 18.44; H76 5.19 7.91 19.00; H77 5.47 6.17 19.14; H78 6.09 7.06 17.75; H79 3.68 7.57 17.04; H80 3.08 6.70 18.36; C81 3.65 3.35 19.39; C82 5.10 3.01 19.75; H83 5.15 2.29 20.57; H84 5.64 2.59 18.90; H85 5.66 3.90 20.06; H86 3.13 3.79 20.25; H87 3.10 2.45 19.13", "the path's end": "P4 2.12 4.43 15.66; P5 6.21 4.11 16.01; In7 -0.17 5.45 15.29; In8 4.35 5.87 15.89; In16 2.09 2.86 13.62; P20 4.17 7.22 13.71; Zn73 2.00 2.80 17.17; C74 4.22 7.02 17.74; C75 5.53 7.00 18.52; H76 5.45 7.56 19.46; H77 5.85 5.98 18.77; H78 6.35 7.46 17.94; H79 3.93 8.04 17.47; H80 3.40 6.60 18.32; C81 2.16 1.37 18.46; C82 3.62 0.96 18.67; H83 3.71 0.09 19.33; H84 4.12 0.69 17.73; H85 4.21 1.77 19.10; H86 1.71 1.70 19.41; H87 1.56 0.51 18.13"}, "notes_on_the_results": {"doubts": ["Another proposed path, which might be lower, came to nothing in DFT. The path has a hump, at which no saddle was found."]}, "run_times": ["relaxations with the learned potential PET-MAD and D3(BJ) (72 atoms): 23 s on 8 vCPUs (AMD EPYC).", "search for the step's paths with the learned potential PET-MAD and D3(BJ) (87 atoms): 2,928 s on 16 vCPUs (AMD EPYC).", "r²SCAN+rVV10 relaxation in VASP, with the learned potential PET-MAD choosing the steps, 7 runs (72 to 87 atoms): 981 to 4,039 s each on 32 vCPUs (AMD EPYC, Intel Xeon).", "r²SCAN+rVV10 single point in VASP, after a rough start in RPBE, 10 runs (72 to 87 atoms): 595 to 1,400 s each on 32 vCPUs (AMD EPYC, Intel Xeon).", "r²SCAN+rVV10 relaxation of a molecule in VASP, with the learned potential PET-MAD choosing the steps, 2 runs (15 atoms): 223 to 4,083 s each on 8 vCPUs (AMD EPYC).", "r²SCAN+rVV10 single point of a molecule in VASP, after a rough start in RPBE (15 atoms): 162 s on 8 vCPUs (AMD EPYC).", "r²SCAN+rVV10 search for saddles and their ends in VASP, with the learned potential PET-MAD choosing the steps (87 atoms): 39,394 s on 32 vCPUs (AMD EPYC).", "rev-vdW-DF2 single point of a molecule in VASP, after a rough start in RPBE (15 atoms): 94 s on 8 vCPUs (AMD EPYC).", "RPBE single point of a molecule in VASP, after a rough start in RPBE (15 atoms): 50 s on 8 vCPUs (Intel Xeon).", "HSE06-D3(BJ) single point of a molecule in VASP, after a rough start in RPBE (15 atoms): 84 s on 8 vCPUs (AMD EPYC).", "rev-vdW-DF2 single point in VASP, after a rough start in RPBE, 5 runs (72 to 87 atoms): 377 to 914 s each on 32 vCPUs (AMD EPYC, Intel Xeon).", "RPBE single point in VASP, after a rough start in RPBE, 5 runs (72 to 87 atoms): 330 to 749 s each on 32 vCPUs (AMD EPYC, Intel Xeon).", "HSE06-D3(BJ) single point in VASP, after a rough start in RPBE, 5 runs (72 to 87 atoms): 1,872 to 8,427 s each on 32 vCPUs (AMD EPYC, Intel Xeon).", "r²SCAN+rVV10 force constants by finite differences in VASP, 4 runs (72 to 87 atoms): 7,917 to 40,890 s each on 32 vCPUs (AMD EPYC).", "r²SCAN+rVV10 force constants by finite differences in VASP (15 atoms): 4,664 s on 8 vCPUs (AMD EPYC).", "search for the lowest product with the learned potential PET-MAD and D3(BJ) (87 atoms): 335 s on 16 vCPUs (Intel Xeon)."]}